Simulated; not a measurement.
{"formula": "Ca2Rh3Ir", "space_group": "P6_3/mmc", "property": "band gap", "method": {"name": "HSE06, without phonons or spin–orbit coupling", "program": "dft", "known_error": "In our tests HSE06 closed several narrow gaps, of up to 0.3 eV, and an optical one of 0.75 eV. A zero can also be false where the real crystal has a lower symmetry."}, "caution": "The crystal's structure or ground state is in some doubt; see the notes after the results.", "values": {"band_gap_eV": 0.0, "band_gap_with_spin_orbit_eV": null}, "structure": {"cell": {"a": 5.291, "c": 8.682}, "sites": [["Ca", "4f", "1/3", "2/3", 0.068], ["Rh", "6h", 0.831, 0.662, 0.25], ["Ir", "2a", 0, 0, 0]], "relaxed_in": "r²SCAN", "starting_structure": "a guess, made by putting other elements into another crystal's structure, and relaxing or resizing it with learned potentials"}, "ground_state": {"method": "r²SCAN", "program": "dft", "energy_above_hull_meV_per_atom": 0, "band_gap_eV": 0.0, "band_gap_with_spin_orbit_eV": 0.0, "magnetic_order": "none"}, "notes_on_the_results": {"notes": ["HSE06 with spin–orbit coupling wasn't run, since so plain a metal would have no gap with it either.", "The remaining notes are on the crystal's structure and ground state.", "Learned potentials relaxed some other structures of this formula and put them higher, and DFT didn't calculate them, so one may still be lower."]}, "run_times": {"this_property": ["HSE06 single point with band energies (12 atoms, 75 k-points, bands at 7 k-points): 27 s on 16 vCPUs (AMD EPYC)."]}}